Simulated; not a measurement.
{"material": "amorphous La₀.₈Zn₀.₂O₁.₄ on GaN", "family": "amorphous insulators on GaN and silicon carbide", "design": {"channel": "GaN", "host": "La", "guest": "Zn", "share": 0.2, "nitrogen": 0}, "what": "one periodic stack of amorphous La₀.₈Zn₀.₂O₁.₄ and GaN(0001), with two interfaces", "formula": "Ga120La32Zn8H18N120O65", "method": "Quenched from the melt with the learned potential PET-MAD, and partly relaxed in r²SCAN with the channel's inner planes held. The barriers use this stack's line-up, HSE06 edges for the channel, and dielectric-dependent PBE0 edges for the vibrating glass. The channel is two mirrored halves, whose backs are capped with hydrogen and face each other across a gap.", "check_against_measurements": {"summary": "Barriers for holes were compared with 18 photoemission values from three groups, mostly of simple oxides on GaN. A change of insulator within one group's values was 0.63 eV off, against 1.03 eV for predicting no change, but among the metal oxides alone it was hardly better than predicting no change. Barriers for electrons failed the same check (1.6 eV off, no better than no change), and oxynitrides, the interface's own dipole and the other properties are unchecked.", "properties": {"barrier for holes": {"bar": "missed, with an error in a change of 0.63 eV, where 0.5 was allowed and predicting no change gives 1.03", "least_change_taken_as_resolved": "0.65 eV"}}, "failed": {"barrier for electrons": "an error in a change of 1.63 eV, against a bar of 0.50 and 1.60 for predicting no change"}}, "known_limit": "Against 12 measured cases on GaN and SiC, ten of this method's conduction edges were within about 0.8 eV, as often high as low. MgO's was about 3 eV too low, and that of an oxide of Al and Ti 1.5 eV too high. So a change in the barrier for electrons between insulators was no better than predicting none.", "caveats": ["By our own rule, a cell is partly crystallised if its cations' strongest Bragg peak is over half a perfect crystal's. Glassy ones have 0.15 to 0.4 of it, and some lie between.", "The hybrid's gaps of these glasses can miss those of real films by about 2 eV either way. Silica's is 9.9 eV against a measured 8.9 (Afanas'ev and Stesmans, 2000), and MgO's barriers on GaN are 2.3 eV for holes and 0.1 for electrons, against a measured 1.2 and 2.8 (Supardan and colleagues, 2019)."], "against_photoemission": "This very pair wasn't compared. In the check's La₂O₃ on GaN, the barrier for holes is 0.97 eV below one group's measured value. This design may miss by another amount.", "quench_ps": 13.8, "partly_crystallised": false, "strongest_bragg_peak_of_the_cations": 0.254, "barriers_ev": {"electrons": 1.877, "holes": -0.206}, "r2scan_gap_at_one_k_point_ev": 1.643, "largest_force_left_ev_angstrom": 0.051, "structure_from_learned_potential": {"lattice_angstrom": [[9.567, 5.524, 0.0], [-9.567, 5.524, 0.0], [0.0, 0.0, 47.184]], "sites_fractional": [["Ga", 0.0032, 0.5033, 0.5838], ["Ga", 0.1684, 0.8368, 0.596], ["Ga", 0.005, 0.0076, 0.5941], ["Ga", 0.1719, 0.3364, 0.5944], ["Ga", 0.3338, 0.6663, 0.5973], ["Ga", 0.3408, 0.1656, 0.5968], ["Ga", 0.4999, 0.503, 0.5961], ["Ga", 0.6697, 0.8353, 0.5963], ["Ga", 0.5001, 0.9969, 0.5971], ["Ga", 0.6651, 0.3336, 0.5846], ["Ga", 0.8353, 0.6694, 0.5949], ["Ga", 0.8338, 0.1737, 0.5961], ["N", 0.1696, 0.6713, 0.5808], ["N", 0.3366, 0.9995, 0.5817], ["N", 0.1759, 0.171, 0.5814], ["N", 0.3355, 0.5037, 0.5811], ["N", 0.5017, 0.8327, 0.5822], ["N", 0.4998, 0.3366, 0.5804], ["N", 0.6684, 0.6681, 0.5817], ["N", 0.8341, 0.0063, 0.5821], ["N", 0.6654, 0.1658, 0.5809], ["N", 0.8338, 0.5016, 0.5796], ["N", 0.0014, 0.8362, 0.5812], ["N", 0.0018, 0.3344, 0.5801], ["Ga", 0.1715, 0.6714, 0.5387], ["Ga", 0.3343, 0.0005, 0.5403], ["Ga", 0.1682, 0.1668, 0.5399], ["Ga", 0.3339, 0.5013, 0.54], ["Ga", 0.5005, 0.8331, 0.5406], ["Ga", 0.4961, 0.3336, 0.5386], ["Ga", 0.6662, 0.6671, 0.5402], ["Ga", 0.8329, 0.9997, 0.5402], ["Ga", 0.666, 0.1629, 0.5388], ["Ga", 0.8331, 0.5023, 0.5369], ["Ga", 0.0009, 0.8342, 0.5399], ["Ga", 0.0003, 0.3301, 0.5383], ["N", 0.0, 0.5, 0.526], ["N", 0.1667, 0.8333, 0.526], ["N", 0.0, 0.0, 0.526], ["N", 0.1667, 0.3333, 0.526], ["N", 0.3333, 0.6667, 0.526], ["N", 0.3333, 0.1667, 0.526], ["N", 0.5, 0.5, 0.526], ["N", 0.6667, 0.8333, 0.526], ["N", 0.5, 0.0, 0.526], ["N", 0.6667, 0.3333, 0.526], ["N", 0.8333, 0.6667, 0.526], ["N", 0.8333, 0.1667, 0.526], ["Ga", 0.0, 0.5, 0.4846], ["Ga", 0.1667, 0.8333, 0.4846], ["Ga", 0.0, 0.0, 0.4846], ["Ga", 0.1667, 0.3333, 0.4846], ["Ga", 0.3333, 0.6667, 0.4846], ["Ga", 0.3333, 0.1667, 0.4846], ["Ga", 0.5, 0.5, 0.4846], ["Ga", 0.6667, 0.8333, 0.4846], ["Ga", 0.5, 0.0, 0.4846], ["Ga", 0.6667, 0.3333, 0.4846], ["Ga", 0.8333, 0.6667, 0.4846], ["Ga", 0.8333, 0.1667, 0.4846], ["N", 0.1667, 0.6667, 0.471], ["N", 0.3333, 1.0, 0.471], ["N", 0.1667, 0.1667, 0.471], ["N", 0.3333, 0.5, 0.471], ["N", 0.5, 0.8333, 0.471], ["N", 0.5, 0.3333, 0.471], ["N", 0.6667, 0.6667, 0.471], ["N", 0.8333, 1.0, 0.471], ["N", 0.6667, 0.1667, 0.471], ["N", 0.8333, 0.5, 0.471], ["N", 0.0, 0.8333, 0.471], ["N", 1.0, 0.3333, 0.471], ["Ga", 0.1667, 0.6667, 0.4295], ["Ga", 0.3333, 1.0, 0.4295], ["Ga", 0.1667, 0.1667, 0.4295], ["Ga", 0.3333, 0.5, 0.4295], ["Ga", 0.5, 0.8333, 0.4295], ["Ga", 0.5, 0.3333, 0.4295], ["Ga", 0.6667, 0.6667, 0.4295], ["Ga", 0.8333, 1.0, 0.4295], ["Ga", 0.6667, 0.1667, 0.4295], ["Ga", 0.8333, 0.5, 0.4295], ["Ga", 0.0, 0.8333, 0.4295], ["Ga", 1.0, 0.3333, 0.4295], ["N", 0.0, 0.5, 0.4159], ["N", 0.1667, 0.8333, 0.4159], ["N", 0.0, 0.0, 0.4159], ["N", 0.1667, 0.3333, 0.4159], ["N", 0.3333, 0.6667, 0.4159], ["N", 0.3333, 0.1667, 0.4159], ["N", 0.5, 0.5, 0.4159], ["N", 0.6667, 0.8333, 0.4159], ["N", 0.5, 0.0, 0.4159], ["N", 0.6667, 0.3333, 0.4159], ["N", 0.8333, 0.6667, 0.4159], ["N", 0.8333, 0.1667, 0.4159], ["Ga", 0.0, 0.5, 0.3745], ["Ga", 0.1667, 0.8333, 0.3745], ["Ga", 0.0, 0.0, 0.3745], ["Ga", 0.1667, 0.3333, 0.3745], ["Ga", 0.3333, 0.6667, 0.3745], ["Ga", 0.3333, 0.1667, 0.3745], ["Ga", 0.5, 0.5, 0.3745], ["Ga", 0.6667, 0.8333, 0.3745], ["Ga", 0.5, 0.0, 0.3745], ["Ga", 0.6667, 0.3333, 0.3745], ["Ga", 0.8333, 0.6667, 0.3745], ["Ga", 0.8333, 0.1667, 0.3745], ["N", 0.1667, 0.6667, 0.3609], ["N", 0.3333, 1.0, 0.3609], ["N", 0.1667, 0.1667, 0.3609], ["N", 0.3333, 0.5, 0.3609], ["N", 0.5, 0.8333, 0.3609], ["N", 0.5, 0.3333, 0.3609], ["N", 0.6667, 0.6667, 0.3609], ["N", 0.8333, 1.0, 0.3609], ["N", 0.6667, 0.1667, 0.3609], ["N", 0.8333, 0.5, 0.3609], ["N", 0.0, 0.8333, 0.3609], ["N", 1.0, 0.3333, 0.3609], ["H", 0.3333, 1.0, 0.3393], ["H", 0.1667, 0.1667, 0.3393], ["H", 0.3333, 0.5, 0.3393], ["H", 0.5, 0.8333, 0.3393], ["H", 0.6667, 0.6667, 0.3393], ["H", 0.6667, 0.1667, 0.3393], ["H", 0.8333, 0.5, 0.3393], ["H", 0.0, 0.8333, 0.3393], ["H", 1.0, 0.3333, 0.3393], ["Ga", 0.0057, 0.5003, 0.0087], ["Ga", 0.1702, 0.8345, 0.9972], ["Ga", 0.9956, 0.998, 0.9971], ["Ga", 0.167, 0.3277, 0.9977], ["Ga", 0.3386, 0.6614, 0.9993], ["Ga", 0.3417, 0.1668, 0.9991], ["Ga", 0.4998, 0.4947, 0.0004], ["Ga", 0.667, 0.8295, 0.0003], ["Ga", 0.4999, 0.9934, 0.9988], ["Ga", 0.6729, 0.3421, 0.0006], ["Ga", 0.8398, 0.6699, 0.014], ["Ga", 0.8273, 0.1623, 0.9978], ["N", 0.1718, 0.6689, 0.0131], ["N", 0.3347, 0.9963, 0.0129], ["N", 0.1672, 0.1616, 0.0117], ["N", 0.3322, 0.4927, 0.0135], ["N", 0.5015, 0.829, 0.0138], ["N", 0.5037, 0.3331, 0.0145], ["N", 0.6672, 0.6625, 0.0153], ["N", 0.833, 0.0003, 0.013], ["N", 0.6654, 0.1679, 0.0124], ["N", 0.8401, 0.5014, 0.0169], ["N", 0.0067, 0.838, 0.0136], ["N", 0.9985, 0.3285, 0.0125], ["Ga", 0.1703, 0.6702, 0.0555], ["Ga", 0.3347, 0.0005, 0.0543], ["Ga", 0.1675, 0.1663, 0.0538], ["Ga", 0.3326, 0.4986, 0.0548], ["Ga", 0.5001, 0.8335, 0.0549], ["Ga", 0.4997, 0.3328, 0.0553], ["Ga", 0.6621, 0.6661, 0.0569], ["Ga", 0.8337, 0.0002, 0.0544], ["Ga", 0.6661, 0.1658, 0.0543], ["Ga", 0.8322, 0.4964, 0.0585], ["Ga", 0.0066, 0.84, 0.0561], ["Ga", 0.9999, 0.3294, 0.0554], ["N", 0.0, 0.5, 0.0686], ["N", 0.1667, 0.8333, 0.0686], ["N", 0.0, 0.0, 0.0686], ["N", 0.1667, 0.3333, 0.0686], ["N", 0.3333, 0.6667, 0.0686], ["N", 0.3333, 0.1667, 0.0686], ["N", 0.5, 0.5, 0.0686], ["N", 0.6667, 0.8333, 0.0686], ["N", 0.5, 0.0, 0.0686], ["N", 0.6667, 0.3333, 0.0686], ["N", 0.8333, 0.6667, 0.0686], ["N", 0.8333, 0.1667, 0.0686], ["Ga", 0.0, 0.5, 0.1101], ["Ga", 0.1667, 0.8333, 0.1101], ["Ga", 0.0, 0.0, 0.1101], ["Ga", 0.1667, 0.3333, 0.1101], ["Ga", 0.3333, 0.6667, 0.1101], ["Ga", 0.3333, 0.1667, 0.1101], ["Ga", 0.5, 0.5, 0.1101], ["Ga", 0.6667, 0.8333, 0.1101], ["Ga", 0.5, 0.0, 0.1101], ["Ga", 0.6667, 0.3333, 0.1101], ["Ga", 0.8333, 0.6667, 0.1101], ["Ga", 0.8333, 0.1667, 0.1101], ["N", 0.1667, 0.6667, 0.1237], ["N", 0.3333, 1.0, 0.1237], ["N", 0.1667, 0.1667, 0.1237], ["N", 0.3333, 0.5, 0.1237], ["N", 0.5, 0.8333, 0.1237], ["N", 0.5, 0.3333, 0.1237], ["N", 0.6667, 0.6667, 0.1237], ["N", 0.8333, 1.0, 0.1237], ["N", 0.6667, 0.1667, 0.1237], ["N", 0.8333, 0.5, 0.1237], ["N", 0.0, 0.8333, 0.1237], ["N", 1.0, 0.3333, 0.1237], ["Ga", 0.1667, 0.6667, 0.1651], ["Ga", 0.3333, 1.0, 0.1651], ["Ga", 0.1667, 0.1667, 0.1651], ["Ga", 0.3333, 0.5, 0.1651], ["Ga", 0.5, 0.8333, 0.1651], ["Ga", 0.5, 0.3333, 0.1651], ["Ga", 0.6667, 0.6667, 0.1651], ["Ga", 0.8333, 1.0, 0.1651], ["Ga", 0.6667, 0.1667, 0.1651], ["Ga", 0.8333, 0.5, 0.1651], ["Ga", 0.0, 0.8333, 0.1651], ["Ga", 1.0, 0.3333, 0.1651], ["N", 0.0, 0.5, 0.1787], ["N", 0.1667, 0.8333, 0.1787], ["N", 0.0, 0.0, 0.1787], ["N", 0.1667, 0.3333, 0.1787], ["N", 0.3333, 0.6667, 0.1787], ["N", 0.3333, 0.1667, 0.1787], ["N", 0.5, 0.5, 0.1787], ["N", 0.6667, 0.8333, 0.1787], ["N", 0.5, 0.0, 0.1787], ["N", 0.6667, 0.3333, 0.1787], ["N", 0.8333, 0.6667, 0.1787], ["N", 0.8333, 0.1667, 0.1787], ["Ga", 0.0, 0.5, 0.2202], ["Ga", 0.1667, 0.8333, 0.2202], ["Ga", 0.0, 0.0, 0.2202], ["Ga", 0.1667, 0.3333, 0.2202], ["Ga", 0.3333, 0.6667, 0.2202], ["Ga", 0.3333, 0.1667, 0.2202], ["Ga", 0.5, 0.5, 0.2202], ["Ga", 0.6667, 0.8333, 0.2202], ["Ga", 0.5, 0.0, 0.2202], ["Ga", 0.6667, 0.3333, 0.2202], ["Ga", 0.8333, 0.6667, 0.2202], ["Ga", 0.8333, 0.1667, 0.2202], ["N", 0.1667, 0.6667, 0.2337], ["N", 0.3333, 1.0, 0.2337], ["N", 0.1667, 0.1667, 0.2337], ["N", 0.3333, 0.5, 0.2337], ["N", 0.5, 0.8333, 0.2337], ["N", 0.5, 0.3333, 0.2337], ["N", 0.6667, 0.6667, 0.2337], ["N", 0.8333, 1.0, 0.2337], ["N", 0.6667, 0.1667, 0.2337], ["N", 0.8333, 0.5, 0.2337], ["N", 0.0, 0.8333, 0.2337], ["N", 1.0, 0.3333, 0.2337], ["H", 0.3333, 1.0, 0.2554], ["H", 0.1667, 0.1667, 0.2554], ["H", 0.3333, 0.5, 0.2554], ["H", 0.5, 0.8333, 0.2554], ["H", 0.6667, 0.6667, 0.2554], ["H", 0.6667, 0.1667, 0.2554], ["H", 0.8333, 0.5, 0.2554], ["H", 0.0, 0.8333, 0.2554], ["H", 1.0, 0.3333, 0.2554], ["O", 0.5555, 0.8399, 0.9008], ["O", 0.4848, 0.8361, 0.6904], ["O", 0.4937, 0.4864, 0.6344], ["O", 0.1993, 0.3477, 0.8412], ["O", 0.4983, 0.5827, 0.7606], ["O", 0.838, 0.3997, 0.6807], ["O", 0.7313, 0.5784, 0.7905], ["O", 0.674, 0.7103, 0.7112], ["Zn", 0.618, 0.7193, 0.881], ["Zn", 0.4891, 0.9432, 0.8768], ["O", 0.9139, 0.859, 0.6794], ["La", 0.6875, 0.548, 0.7397], ["Zn", 0.4174, 0.2689, 0.7139], ["O", 0.7819, 0.3279, 0.9089], ["O", 0.0009, 0.2628, 0.684], ["La", 0.7924, 0.2564, 0.7224], ["La", 0.6099, 0.9774, 0.8079], ["O", 0.18, 0.947, 0.7724], ["La", 0.2678, 0.1684, 0.7974], ["O", 0.2909, 0.8134, 0.8656], ["O", 0.3334, 0.6414, 0.9614], ["La", 0.4568, 0.3306, 0.8648], ["O", 0.4321, 0.2664, 0.7544], ["O", 0.4026, 0.0359, 0.9047], ["La", 0.1091, 0.6422, 0.7429], ["La", 0.6761, 0.638, 0.6657], ["O", 0.9334, 0.7123, 0.7445], ["La", 0.2648, 0.5747, 0.8636], ["O", 0.6606, 0.0444, 0.7527], ["La", 0.3482, 0.4574, 0.9306], ["La", 0.0763, 0.4071, 0.8034], ["O", 0.1637, 0.8374, 0.6347], ["La", 0.5578, 0.6218, 0.8091], ["O", 0.0994, 0.6172, 0.7904], ["O", 0.5214, 0.0021, 0.6357], ["La", 0.7734, 0.9637, 0.929], ["O", 0.709, 0.4151, 0.8511], ["La", 0.9042, 0.0988, 0.7729], ["La", 0.5835, 0.1933, 0.9378], ["O", 0.0178, 0.0512, 0.8098], ["La", 0.2533, 0.82, 0.8112], ["O", 0.8461, 0.6508, 0.633], ["O", 0.9337, 0.1691, 0.8977], ["La", 0.9318, 0.8078, 0.7926], ["O", 0.5598, 0.1374, 0.6976], ["La", 0.3273, 0.7952, 0.9309], ["La", 0.8186, 0.2865, 0.8624], ["La", 0.5522, 0.7973, 0.7344], ["O", 0.376, 0.1781, 0.9608], ["O", 0.8146, 0.1613, 0.9586], ["La", 0.6619, 0.3431, 0.7995], ["O", 0.0105, 0.0178, 0.6326], ["O", 0.3537, 0.8032, 0.76], ["O", 0.0655, 0.9196, 0.8893], ["O", 0.2817, 0.1117, 0.8469], ["O", 0.6824, 0.799, 0.9629], ["O", 0.4533, 0.5329, 0.881], ["La", 0.0267, 0.4281, 0.6547], ["O", 0.6749, 0.8324, 0.6361], ["O", 0.2917, 0.3697, 0.7116], ["O", 0.1985, 0.5378, 0.9105], ["O", 0.7312, 0.7348, 0.8473], ["Zn", 0.245, 0.9594, 0.873], ["La", 0.3038, 0.3021, 0.6617], ["O", 0.836, 0.2298, 0.8075], ["La", 0.4186, 0.0256, 0.7468], ["O", 0.9725, 0.9707, 0.9585], ["O", 0.4708, 0.0731, 0.796], ["O", 0.7331, 0.8617, 0.7844], ["Zn", 0.4973, 0.8083, 0.6508], ["La", 0.8868, 0.6807, 0.8663], ["Zn", 0.0963, 0.287, 0.7212], ["O", 0.5056, 0.9774, 0.96], ["O", 0.9681, 0.0802, 0.7286], ["La", 0.0583, 0.9285, 0.7189], ["La", 0.1791, 0.0466, 0.9323], ["O", 0.3194, 0.6712, 0.6356], ["Zn", 0.3433, 0.4057, 0.752], ["O", 0.4289, 0.7417, 0.8222], ["O", 0.4744, 0.3729, 0.8169], ["Zn", 0.0009, 0.8378, 0.6465], ["La", 0.6264, 0.2601, 0.6582], ["O", 0.5546, 0.402, 0.6874], ["O", 0.7378, 0.3724, 0.7526], ["O", 0.2731, 0.1011, 0.6948], ["La", 0.8652, 0.0367, 0.6639], ["O", 0.2006, 0.8256, 0.7109], ["O", 0.7214, 0.4033, 0.9639], ["La", 0.3357, 0.9373, 0.6716], ["O", 0.1511, 0.3185, 0.9589], ["O", 0.3863, 0.1781, 0.6347], ["La", 0.0797, 0.1293, 0.8622], ["O", 0.7584, 0.7158, 0.9085], ["O", 0.157, 0.3415, 0.6326], ["La", 0.9827, 0.348, 0.9298], ["O", 0.1668, 0.8327, 0.9583], ["O", 0.0192, 0.3849, 0.7442], ["O", 0.628, 0.0678, 0.8521], ["O", 0.8394, 0.2189, 0.6339], ["O", 0.0384, 0.7852, 0.8311], ["O", 0.1801, 0.2984, 0.7753], ["La", 0.7564, 0.6393, 0.9506], ["O", 0.2659, 0.2448, 0.901], ["O", 0.0339, 0.4801, 0.8487], ["O", 0.5284, 0.5055, 0.9618]]}, "structure_after_r2scan": {"lattice_angstrom": [[9.567, 5.524, 0.0], [-9.567, 5.524, 0.0], [0.0, 0.0, 47.184]], "sites_fractional": [["Ga", 0.0013, 0.5024, 0.5848], ["Ga", 0.1633, 0.8354, 0.5963], ["Ga", 0.0019, 0.0084, 0.5952], ["Ga", 0.1691, 0.3384, 0.5935], ["Ga", 0.3315, 0.6667, 0.5977], ["Ga", 0.3354, 0.1651, 0.5974], ["Ga", 0.4955, 0.5014, 0.5963], ["Ga", 0.6654, 0.8355, 0.5967], ["Ga", 0.4963, 0.9979, 0.5976], ["Ga", 0.6635, 0.333, 0.5855], ["Ga", 0.8311, 0.6692, 0.5953], ["Ga", 0.8314, 0.1727, 0.5963], ["N", 0.1668, 0.671, 0.5808], ["N", 0.3321, 0.9989, 0.5819], ["N", 0.1721, 0.1711, 0.5814], ["N", 0.3341, 0.5055, 0.5806], ["N", 0.4991, 0.8344, 0.5822], ["N", 0.4977, 0.3351, 0.5807], ["N", 0.6645, 0.6682, 0.5818], ["N", 0.8314, 0.0053, 0.5822], ["N", 0.6628, 0.1651, 0.5808], ["N", 0.8321, 0.502, 0.5799], ["N", 0.9975, 0.8366, 0.5813], ["N", 0.9976, 0.3332, 0.5795], ["Ga", 0.1711, 0.6712, 0.5392], ["Ga", 0.3337, 0.0003, 0.5408], ["Ga", 0.1677, 0.1666, 0.5403], ["Ga", 0.334, 0.5018, 0.5401], ["Ga", 0.5002, 0.8334, 0.541], ["Ga", 0.4959, 0.3334, 0.5392], ["Ga", 0.6656, 0.6673, 0.5406], ["Ga", 0.8326, 0.9996, 0.5407], ["Ga", 0.6657, 0.1629, 0.5392], ["Ga", 0.8329, 0.5023, 0.5376], ["Ga", 0.0003, 0.8345, 0.5403], ["Ga", 0.9998, 0.3304, 0.5384], ["N", 0.0, 0.5, 0.526], ["N", 0.1667, 0.8333, 0.526], ["N", 0.0, 0.0, 0.526], ["N", 0.1667, 0.3333, 0.526], ["N", 0.3333, 0.6667, 0.526], ["N", 0.3333, 0.1667, 0.526], ["N", 0.5, 0.5, 0.526], ["N", 0.6667, 0.8333, 0.526], ["N", 0.5, 0.0, 0.526], ["N", 0.6667, 0.3333, 0.526], ["N", 0.8333, 0.6667, 0.526], ["N", 0.8333, 0.1667, 0.526], ["Ga", 0.0, 0.5, 0.4846], ["Ga", 0.1667, 0.8333, 0.4846], ["Ga", 0.0, 0.0, 0.4846], ["Ga", 0.1667, 0.3333, 0.4846], ["Ga", 0.3333, 0.6667, 0.4846], ["Ga", 0.3333, 0.1667, 0.4846], ["Ga", 0.5, 0.5, 0.4846], ["Ga", 0.6667, 0.8333, 0.4846], ["Ga", 0.5, 0.0, 0.4846], ["Ga", 0.6667, 0.3333, 0.4846], ["Ga", 0.8333, 0.6667, 0.4846], ["Ga", 0.8333, 0.1667, 0.4846], ["N", 0.1667, 0.6667, 0.471], ["N", 0.3333, 1.0, 0.471], ["N", 0.1667, 0.1667, 0.471], ["N", 0.3333, 0.5, 0.471], ["N", 0.5, 0.8333, 0.471], ["N", 0.5, 0.3333, 0.471], ["N", 0.6667, 0.6667, 0.471], ["N", 0.8333, 1.0, 0.471], ["N", 0.6667, 0.1667, 0.471], ["N", 0.8333, 0.5, 0.471], ["N", 0.0, 0.8333, 0.471], ["N", 1.0, 0.3333, 0.471], ["Ga", 0.1667, 0.6667, 0.4295], ["Ga", 0.3333, 1.0, 0.4295], ["Ga", 0.1667, 0.1667, 0.4295], ["Ga", 0.3333, 0.5, 0.4295], ["Ga", 0.5, 0.8333, 0.4295], ["Ga", 0.5, 0.3333, 0.4295], ["Ga", 0.6667, 0.6667, 0.4295], ["Ga", 0.8333, 1.0, 0.4295], ["Ga", 0.6667, 0.1667, 0.4295], ["Ga", 0.8333, 0.5, 0.4295], ["Ga", 0.0, 0.8333, 0.4295], ["Ga", 1.0, 0.3333, 0.4295], ["N", 0.0, 0.5, 0.4159], ["N", 0.1667, 0.8333, 0.4159], ["N", 0.0, 0.0, 0.4159], ["N", 0.1667, 0.3333, 0.4159], ["N", 0.3333, 0.6667, 0.4159], ["N", 0.3333, 0.1667, 0.4159], ["N", 0.5, 0.5, 0.4159], ["N", 0.6667, 0.8333, 0.4159], ["N", 0.5, 0.0, 0.4159], ["N", 0.6667, 0.3333, 0.4159], ["N", 0.8333, 0.6667, 0.4159], ["N", 0.8333, 0.1667, 0.4159], ["Ga", 0.0, 0.5, 0.3745], ["Ga", 0.1667, 0.8333, 0.3745], ["Ga", 0.0, 0.0, 0.3745], ["Ga", 0.1667, 0.3333, 0.3745], ["Ga", 0.3333, 0.6667, 0.3745], ["Ga", 0.3333, 0.1667, 0.3745], ["Ga", 0.5, 0.5, 0.3745], ["Ga", 0.6667, 0.8333, 0.3745], ["Ga", 0.5, 0.0, 0.3745], ["Ga", 0.6667, 0.3333, 0.3745], ["Ga", 0.8333, 0.6667, 0.3745], ["Ga", 0.8333, 0.1667, 0.3745], ["N", 0.1667, 0.6667, 0.3609], ["N", 0.3333, 1.0, 0.3609], ["N", 0.1667, 0.1667, 0.3609], ["N", 0.3333, 0.5, 0.3609], ["N", 0.5, 0.8333, 0.3609], ["N", 0.5, 0.3333, 0.3609], ["N", 0.6667, 0.6667, 0.3609], ["N", 0.8333, 1.0, 0.3609], ["N", 0.6667, 0.1667, 0.3609], ["N", 0.8333, 0.5, 0.3609], ["N", 0.0, 0.8333, 0.3609], ["N", 1.0, 0.3333, 0.3609], ["H", 0.3333, 1.0, 0.3393], ["H", 0.1667, 0.1667, 0.3393], ["H", 0.3333, 0.5, 0.3393], ["H", 0.5, 0.8333, 0.3393], ["H", 0.6667, 0.6667, 0.3393], ["H", 0.6667, 0.1667, 0.3393], ["H", 0.8333, 0.5, 0.3393], ["H", 0.0, 0.8333, 0.3393], ["H", 1.0, 0.3333, 0.3393], ["Ga", 0.0037, 0.4994, 0.0076], ["Ga", 0.1676, 0.8328, 0.9969], ["Ga", 0.9929, 0.9969, 0.9968], ["Ga", 0.1649, 0.3274, 0.9972], ["Ga", 0.3372, 0.6611, 0.9986], ["Ga", 0.3387, 0.1653, 0.9987], ["Ga", 0.4973, 0.4925, 0.9996], ["Ga", 0.6655, 0.8284, 1.0], ["Ga", 0.4976, 0.9915, 0.9979], ["Ga", 0.6704, 0.3396, 0.0], ["Ga", 0.8374, 0.6686, 0.0127], ["Ga", 0.8246, 0.1602, 0.9972], ["N", 0.1703, 0.6676, 0.0132], ["N", 0.3328, 0.9948, 0.0129], ["N", 0.1653, 0.1611, 0.0117], ["N", 0.3309, 0.4925, 0.0133], ["N", 0.5002, 0.8285, 0.0136], ["N", 0.5018, 0.3316, 0.0144], ["N", 0.665, 0.6607, 0.0151], ["N", 0.8309, 0.9992, 0.0131], ["N", 0.663, 0.166, 0.0124], ["N", 0.8381, 0.5005, 0.0165], ["N", 0.0044, 0.8368, 0.0138], ["N", 0.996, 0.3274, 0.0125], ["Ga", 0.17, 0.6698, 0.055], ["Ga", 0.3345, 0.0002, 0.0539], ["Ga", 0.1671, 0.1662, 0.0534], ["Ga", 0.3324, 0.4986, 0.0543], ["Ga", 0.4999, 0.8335, 0.0545], ["Ga", 0.4994, 0.3327, 0.0549], ["Ga", 0.6622, 0.6659, 0.0564], ["Ga", 0.8334, 0.0002, 0.0541], ["Ga", 0.6656, 0.1654, 0.0538], ["Ga", 0.8323, 0.4968, 0.0578], ["Ga", 0.0058, 0.8393, 0.0556], ["Ga", 0.9995, 0.3293, 0.0549], ["N", 0.0, 0.5, 0.0686], ["N", 0.1667, 0.8333, 0.0686], ["N", 0.0, 0.0, 0.0686], ["N", 0.1667, 0.3333, 0.0686], ["N", 0.3333, 0.6667, 0.0686], ["N", 0.3333, 0.1667, 0.0686], ["N", 0.5, 0.5, 0.0686], ["N", 0.6667, 0.8333, 0.0686], ["N", 0.5, 0.0, 0.0686], ["N", 0.6667, 0.3333, 0.0686], ["N", 0.8333, 0.6667, 0.0686], ["N", 0.8333, 0.1667, 0.0686], ["Ga", 0.0, 0.5, 0.1101], ["Ga", 0.1667, 0.8333, 0.1101], ["Ga", 0.0, 0.0, 0.1101], ["Ga", 0.1667, 0.3333, 0.1101], ["Ga", 0.3333, 0.6667, 0.1101], ["Ga", 0.3333, 0.1667, 0.1101], ["Ga", 0.5, 0.5, 0.1101], ["Ga", 0.6667, 0.8333, 0.1101], ["Ga", 0.5, 0.0, 0.1101], ["Ga", 0.6667, 0.3333, 0.1101], ["Ga", 0.8333, 0.6667, 0.1101], ["Ga", 0.8333, 0.1667, 0.1101], ["N", 0.1667, 0.6667, 0.1237], ["N", 0.3333, 1.0, 0.1237], ["N", 0.1667, 0.1667, 0.1237], ["N", 0.3333, 0.5, 0.1237], ["N", 0.5, 0.8333, 0.1237], ["N", 0.5, 0.3333, 0.1237], ["N", 0.6667, 0.6667, 0.1237], ["N", 0.8333, 1.0, 0.1237], ["N", 0.6667, 0.1667, 0.1237], ["N", 0.8333, 0.5, 0.1237], ["N", 0.0, 0.8333, 0.1237], ["N", 1.0, 0.3333, 0.1237], ["Ga", 0.1667, 0.6667, 0.1651], ["Ga", 0.3333, 1.0, 0.1651], ["Ga", 0.1667, 0.1667, 0.1651], ["Ga", 0.3333, 0.5, 0.1651], ["Ga", 0.5, 0.8333, 0.1651], ["Ga", 0.5, 0.3333, 0.1651], ["Ga", 0.6667, 0.6667, 0.1651], ["Ga", 0.8333, 1.0, 0.1651], ["Ga", 0.6667, 0.1667, 0.1651], ["Ga", 0.8333, 0.5, 0.1651], ["Ga", 0.0, 0.8333, 0.1651], ["Ga", 1.0, 0.3333, 0.1651], ["N", 0.0, 0.5, 0.1787], ["N", 0.1667, 0.8333, 0.1787], ["N", 0.0, 0.0, 0.1787], ["N", 0.1667, 0.3333, 0.1787], ["N", 0.3333, 0.6667, 0.1787], ["N", 0.3333, 0.1667, 0.1787], ["N", 0.5, 0.5, 0.1787], ["N", 0.6667, 0.8333, 0.1787], ["N", 0.5, 0.0, 0.1787], ["N", 0.6667, 0.3333, 0.1787], ["N", 0.8333, 0.6667, 0.1787], ["N", 0.8333, 0.1667, 0.1787], ["Ga", 0.0, 0.5, 0.2202], ["Ga", 0.1667, 0.8333, 0.2202], ["Ga", 0.0, 0.0, 0.2202], ["Ga", 0.1667, 0.3333, 0.2202], ["Ga", 0.3333, 0.6667, 0.2202], ["Ga", 0.3333, 0.1667, 0.2202], ["Ga", 0.5, 0.5, 0.2202], ["Ga", 0.6667, 0.8333, 0.2202], ["Ga", 0.5, 0.0, 0.2202], ["Ga", 0.6667, 0.3333, 0.2202], ["Ga", 0.8333, 0.6667, 0.2202], ["Ga", 0.8333, 0.1667, 0.2202], ["N", 0.1667, 0.6667, 0.2337], ["N", 0.3333, 1.0, 0.2337], ["N", 0.1667, 0.1667, 0.2337], ["N", 0.3333, 0.5, 0.2337], ["N", 0.5, 0.8333, 0.2337], ["N", 0.5, 0.3333, 0.2337], ["N", 0.6667, 0.6667, 0.2337], ["N", 0.8333, 1.0, 0.2337], ["N", 0.6667, 0.1667, 0.2337], ["N", 0.8333, 0.5, 0.2337], ["N", 0.0, 0.8333, 0.2337], ["N", 1.0, 0.3333, 0.2337], ["H", 0.3333, 1.0, 0.2554], ["H", 0.1667, 0.1667, 0.2554], ["H", 0.3333, 0.5, 0.2554], ["H", 0.5, 0.8333, 0.2554], ["H", 0.6667, 0.6667, 0.2554], ["H", 0.6667, 0.1667, 0.2554], ["H", 0.8333, 0.5, 0.2554], ["H", 0.0, 0.8333, 0.2554], ["H", 1.0, 0.3333, 0.2554], ["O", 0.5371, 0.8332, 0.9002], ["O", 0.4595, 0.8392, 0.691], ["O", 0.4816, 0.4803, 0.6342], ["O", 0.1622, 0.3263, 0.839], ["O", 0.4625, 0.566, 0.7604], ["O", 0.8215, 0.3785, 0.6815], ["O", 0.6967, 0.5595, 0.7903], ["O", 0.6388, 0.7009, 0.7103], ["Zn", 0.5923, 0.7081, 0.8795], ["Zn", 0.4632, 0.9364, 0.8762], ["O", 0.8939, 0.8515, 0.6797], ["La", 0.655, 0.537, 0.7391], ["Zn", 0.3992, 0.2574, 0.7131], ["O", 0.7687, 0.3191, 0.9082], ["O", 0.0211, 0.2602, 0.6806], ["La", 0.7642, 0.2402, 0.7238], ["La", 0.5688, 0.9542, 0.8063], ["O", 0.141, 0.9317, 0.7717], ["La", 0.2334, 0.1513, 0.7971], ["O", 0.2653, 0.7992, 0.8674], ["O", 0.3316, 0.6445, 0.9609], ["La", 0.4229, 0.3116, 0.8642], ["O", 0.3999, 0.2499, 0.7542], ["O", 0.3854, 0.0297, 0.9046], ["La", 0.0716, 0.6328, 0.7421], ["La", 0.6558, 0.6358, 0.6655], ["O", 0.8977, 0.7051, 0.7433], ["La", 0.2342, 0.5582, 0.8622], ["O", 0.6214, 0.0277, 0.7537], ["La", 0.3401, 0.4611, 0.9293], ["La", 0.0441, 0.3943, 0.8015], ["O", 0.1465, 0.8306, 0.6347], ["La", 0.5208, 0.5997, 0.8089], ["O", 0.0538, 0.6024, 0.7898], ["O", 0.5108, 0.0075, 0.6361], ["La", 0.7496, 0.953, 0.9278], ["O", 0.6772, 0.3961, 0.8513], ["La", 0.869, 0.0757, 0.7725], ["La", 0.5705, 0.1879, 0.9366], ["O", 0.9802, 0.0298, 0.8102], ["La", 0.2178, 0.8014, 0.8106], ["O", 0.8321, 0.648, 0.6333], ["O", 0.9047, 0.1488, 0.8963], ["La", 0.8954, 0.7865, 0.7933], ["O", 0.5293, 0.1381, 0.6987], ["La", 0.3108, 0.7883, 0.9295], ["La", 0.7908, 0.2677, 0.8609], ["La", 0.5166, 0.7814, 0.7347], ["O", 0.3693, 0.1737, 0.9608], ["O", 0.8063, 0.1537, 0.9585], ["La", 0.6269, 0.3236, 0.7983], ["O", 0.0052, 0.0208, 0.6336], ["O", 0.3176, 0.7878, 0.7608], ["O", 0.0412, 0.9151, 0.8912], ["O", 0.2477, 0.0925, 0.8469], ["O", 0.6756, 0.7938, 0.963], ["O", 0.426, 0.5227, 0.8788], ["La", 0.0167, 0.4247, 0.6559], ["O", 0.6644, 0.8351, 0.6363], ["O", 0.2724, 0.3585, 0.7114], ["O", 0.181, 0.5345, 0.9108], ["O", 0.7022, 0.7151, 0.8459], ["Zn", 0.206, 0.9349, 0.8721], ["La", 0.2734, 0.2931, 0.6624], ["O", 0.8082, 0.2158, 0.8054], ["La", 0.3861, 0.0119, 0.7467], ["O", 0.9659, 0.9675, 0.9588], ["O", 0.4311, 0.0562, 0.7962], ["O", 0.6956, 0.8418, 0.7836], ["Zn", 0.4901, 0.8198, 0.6517], ["La", 0.8462, 0.6456, 0.8648], ["Zn", 0.0748, 0.2785, 0.722], ["O", 0.4994, 0.9736, 0.9593], ["O", 0.9157, 0.071, 0.7246], ["La", 0.0332, 0.9262, 0.7199], ["La", 0.1679, 0.0468, 0.9312], ["O", 0.3157, 0.6784, 0.6353], ["Zn", 0.3136, 0.3848, 0.7519], ["O", 0.3834, 0.7141, 0.8212], ["O", 0.4396, 0.354, 0.8164], ["Zn", 0.986, 0.8349, 0.6473], ["La", 0.6066, 0.2619, 0.6592], ["O", 0.5427, 0.4032, 0.6887], ["O", 0.7086, 0.3608, 0.7521], ["O", 0.2438, 0.0939, 0.694], ["La", 0.8545, 0.0356, 0.666], ["O", 0.1709, 0.8206, 0.7104], ["O", 0.7189, 0.3996, 0.9637], ["La", 0.3128, 0.9354, 0.6719], ["O", 0.1455, 0.3197, 0.9589], ["O", 0.3674, 0.1734, 0.6354], ["La", 0.0414, 0.1028, 0.86], ["O", 0.7257, 0.6921, 0.9072], ["O", 0.1541, 0.3561, 0.6307], ["La", 0.9695, 0.3334, 0.9277], ["O", 0.1547, 0.8223, 0.9585], ["O", 0.9972, 0.3849, 0.7411], ["O", 0.6023, 0.0488, 0.8505], ["O", 0.8329, 0.2173, 0.6336], ["O", 0.009, 0.7732, 0.8329], ["O", 0.1346, 0.2675, 0.7712], ["La", 0.7488, 0.6339, 0.9489], ["O", 0.2484, 0.2445, 0.9021], ["O", 0.002, 0.4652, 0.8479], ["O", 0.5199, 0.4989, 0.9613]]}, "definitions": "The barrier for holes is the channel's valence edge less the insulator's, and that for electrons is the insulator's conduction edge less the channel's. By our own rule, the glass's valence edge passes over one filled level for every 20 anions, which in oxides usually puts it 0.2 to 0.7 eV under the highest, and with nitrogen can put it further. Its conduction edge passes over up to as many empty levels that are spread over fewer than ten atoms.", "run_times": ["r²SCAN and HSE06 on the channel's crystal (4 atoms): 11 s on 16 vCPUs (Intel Xeon).", "melt, quench and vibrations of the glass with PET-MAD, 6 runs (96 atoms): 1,725 to 1,817 s each on 4 vCPUs (AMD EPYC).", "r²SCAN relaxation of the glass in the DFT code, 6 runs (96 atoms): 185 to 885 s each on 16 vCPUs (AMD EPYC).", "levels of the glass in the DFT code, once with HSE06 and twice with dielectric-dependent PBE0, 6 runs (96 atoms): 302 to 584 s each on 16 vCPUs (AMD EPYC, Intel Xeon).", "melt and quench of the insulator on the channel with PET-MAD, 10 runs (273 atoms): 921 to 1,652 s each on 16 vCPUs (AMD EPYC, Intel Xeon).", "r²SCAN relaxation of the stack in the DFT code, 10 runs (363 atoms): 417 to 1,070 s each on 16 vCPUs (AMD EPYC, Intel Xeon)."]}